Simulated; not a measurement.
{"formula": "ErSi", "space_group": "Cmcm", "property": "relaxed structure and ground state", "method": {"name": "RPBE", "program": "our DFT code", "in_general": "The crystal is relaxed with density functional theory in our DFT code, a plane-wave PAW code, using RPBE, a GGA functional, with spin. DFT starts from a learned potential's guess (PET-MAD or PET-OMat) where that lies near the starting structure, and from the starting structure too where the guess goes far. A few collinear magnetic orders are tried wherever a moment survives, and the relaxation keeps the starting symmetry unless such an order lowers it. All this is at 0 K, for perfectly ordered crystals, without zero-point energy, spin–orbit coupling, a Hubbard U or long-range dispersion forces.", "caveats": ["Holding 4f in the core can leave false steps in formation energy against La and Lu, which keep it in the valence. We haven't measured them in RPBE. A frozen 4f shell overstates the lanthanides' contraction. In our r²SCAN tests against measured cells, insulators' volumes were typically 2% too large with Pr or Nd and 1 to 2% too small with Dy to Tm, against 0.5% too large with Y, La or Lu.", "Our PAW files hold the 4f electrons of Er in the core, as those of a trivalent ion, so its 4f moments and levels are left out unless a method treats that shell by name."]}, "notes": ["Er is calculated as trivalent, with its 4f electrons held in the core, so their moment and levels are left out. Its PAW file is pslibrary's, regenerated by Quantum ESPRESSO 7.5's atomic code with an added f projector that was set by agreement with VASP.", "Holding 4f in the core can leave false steps in formation energy against La and Lu, which keep it in the valence. We haven't measured them in RPBE. A frozen 4f shell overstates the lanthanides' contraction. In our r²SCAN tests against measured cells, insulators' volumes were typically 2% too large with Pr or Nd and 1 to 2% too small with Dy to Tm, against 0.5% too large with Y, La or Lu."], "structure": {"cell": {"a": 4.266, "b": 10.522, "c": 3.831}, "sites": [["Er", "4c", 0, 0.1405, 0.25], ["Si", "4c", 0, 0.4228, 0.25]], "relaxed_in": "RPBE", "starting_structure": "a measured one from the Crystallography Open Database", "before_relaxation": {"space_group": "Cmcm", "cell": {"a": 4.195, "b": 10.353, "c": 3.779}, "sites": [["Er", "4c", 0, 0.142, 0.25], ["Si", "4c", 0, 0.413, 0.25]]}}, "values": {"volume_Å3_per_atom": 21.49, "density_g_per_cm3": 7.55, "formation_energy_eV_per_atom": -0.791, "band_gap_eV": 0.0, "magnetic_order_without_4f_moments": "none"}, "measured": ["Measured at an unlisted temperature: a = 4.195 Å, b = 10.353 Å and c = 3.779 Å (Thuéry et al., Journal of Magnetism and Magnetic Materials 109, 197, 1992; COD 1528129). The relaxed volume is 4.8% larger. In the measured cell, the relaxed fractional coordinates put every atom within 0.11 Å of its measured place."], "notes_on_the_results": {"notes": ["Relaxed ErSi: space group Cmcm, 4 atoms in the primitive cell, 21.49 Å³ per atom, 7.55 g/cm³", "Neighbours: Er has 7 Si (4 at 2.94, 1 at 2.97 and 2 at 3.13 Å) and 6 Er (2 at 3.52 and 4 at 3.68 Å). Si has 2 Si at 2.51 Å (99° apart) and 7 Er (4 at 2.94, 1 at 2.97 and 2 at 3.13 Å).", "Formation energy: −0.791 eV per atom, from hcp Er (space group P6_3/mmc) and Si (space group Fd-3m).", "Magnetism: no moments. No lower state came from starting with parallel or opposed spins. Er's 4f moment is left out, since its 4f electrons are held in the core.", "Band gap (RPBE): none, so it is a metal. The density of states at the Fermi level, averaged over about 0.1 eV, is 0.50 per eV per atom."]}, "run_times": {"this_calculation": ["Our DFT code, RPBE single point, 11 runs: from 2 s (4 atoms, 420 k-points, light settings) to 86 s (8 atoms, 192 k-points, spin-polarised, light settings) on 4 vCPUs, summing to 4.1 min.", "Our DFT code, RPBE relaxation (4 atoms, 448 k-points, 9 steps): 90 s on 4 vCPUs (Intel Xeon).", "Our DFT code, RPBE relaxation (4 atoms, 2,496 k-points, 5 steps): 23 s on 16 vCPUs (Intel Xeon).", "Our DFT code, RPBE single point with band energies (4 atoms, 480 k-points, bands at 401 k-points): 22 s on 4 vCPUs (Intel Xeon).", "Together these used 30 vCPU-minutes."]}}